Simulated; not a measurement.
{"formula": "Y4Rh7Si6", "space_group": "Im-3m", "property": "orbital make-up of the electronic states", "method": {"name": "r²SCAN, with Löwdin's projections of the states", "program": "our DFT code", "known_error": "In our tests on 61 crystals, our DFT code and VASP agreed within 0.05 eV on a centre and 1 point on a share nine times in ten, but another choice of orbitals often changes a share by 10 to 60% of itself, and typically moves a centre by 0.1 eV, or by 0.3 for an early metal's d and 0.7 for a metal's p."}, "notes": ["Our DFT code projects the states on free atoms' orbitals, made orthogonal by Löwdin's method, and our own script averages over energy, so counts and shares are approximate.", "A shell's centre is the mean energy of the middle 80% of its filled states, over all its element's atoms, and its marks are the means around their 10% and 90% points. Its count includes its share of the bonds, so a formally empty shell has one too.", "Energies are from the Fermi level, and states are counted down to −12 eV, or −17 for Y 4d and Si 3p. A shell may have gaps between its marks, so its centre is a mean and needn't be a level. Weight in a distant band can pull a mark far out, and the centre too.", "Densities of states are of both spins, and are converged to about 5%, except beside narrow peaks and in dips. Those at the Fermi level are averaged over about 0.1 eV, so beside a steep edge they take in its tail.", "The rest of the states lies in shells that aren't named, such as most elements' outer s, or in no orbital, as between the atoms. Most metals' empty p shells aren't projected on, so their neighbours' counts and shares take in part of that weight.", "The d shell of Y is wide enough to take in part of the neighbours' states, so its weight in the filled states and at the Fermi level can be too high."], "values": {"filled_shells": {"Y 4d": {"electrons_per_atom": 2.1, "centre_eV": -3.01, "lower_mark_eV": -7.1, "upper_mark_eV": -0.5}, "Rh 4d": {"electrons_per_atom": 8.3, "centre_eV": -2.86, "lower_mark_eV": -5.0, "upper_mark_eV": -1.3}, "Si 3p": {"electrons_per_atom": 2.8, "centre_eV": -3.3, "lower_mark_eV": -5.8, "upper_mark_eV": -0.8}}, "states_at_the_fermi_level_per_eV_per_atom": 0.51, "mean_states_per_eV_per_atom_in_ranges_from_the_fermi_level": {"−1.5 to 0 eV": 0.58, "−0.3 to 0 eV": 0.48, "0 to 0.3 eV": 0.39, "0 to 1.5 eV": 0.33}, "shares_at_the_fermi_level_percent": {"Rh 4d": 30, "Y 4d": 28, "Si 3p": 27, "the rest": 15}, "states_at_the_fermi_level_per_eV_per_atom_of_its_element": {"Y 4d": 0.62, "Rh 4d": 0.37, "Si 3p": 0.39}}, "structure": {"cell": {"a": 8.261}, "sites": [["Y", "8c", 0.25, 0.25, 0.25], ["Rh", "2a", 0, 0, 0], ["Rh", "12d", 0.25, 0, 0.5], ["Si", "12e", 0.3332, 0, 0]], "relaxed_in": "r²SCAN", "starting_structure": "a calculated one from the Alexandria database"}, "ground_state": {"method": "r²SCAN", "program": "our DFT code", "energy_above_hull_meV_per_atom": 68, "magnetic_order": "none"}, "notes_on_the_results": {"notes": ["Within 1.5 eV of the Fermi level the density of states, per eV and atom and averaged over about 0.1 eV, is highest (1.47) at the lower end of that range. Within 1.5 eV of the Fermi level it is lowest (0.067) at +0.55 eV."]}, "run_times": {"this_property": ["Our DFT code, r²SCAN single point with density of states (17 atoms, 6×6×6 k-mesh, 11×11×11 k-mesh for the density of states): 17 s on 16 vCPUs (Intel Xeon)."]}}